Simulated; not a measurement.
{"formula": "TiPd3Al2", "space_group": "P4/mmm", "property": "Bader charges", "method": {"name": "r²SCAN, with Bader's analysis of the density", "program": "our DFT code", "known_error": "In our tests on over 100 crystals, our DFT code's and VASP's mean charges of an element differed by 0.01 e in the median, and by about 0.3 e at most, in perchlorates, where our DFT code's match a calculation with all the electrons."}, "notes": ["Sites are numbered by element in the order of the structure's list, and are given only where an element's atoms differ by 0.05 e or more.", "A Bader charge is not an oxidation state: in a salt it's usually smaller, and in an alloy it also counts how the atoms share the space.", "Our own script averages the atoms' charges, and gives any maximum of the density on a bond between two like atoms of a non-metal or metalloid to those atoms.", "Electrons between the atoms, as in an electride, count as an atom's unless the density has a maximum there.", "The remaining notes are on the crystal's structure and ground state.", "r²SCAN can give a metal moments that are too large, or that the real one lacks, and can choose the wrong order."], "caution": "The crystal's structure or ground state is in some doubt; see the notes after the results.", "structure": {"cell": {"a": 2.978, "c": 9.934}, "sites": [["Ti", "1a", 0, 0, 0], ["Pd", "1d", 0.5, 0.5, 0.5], ["Pd", "2h", 0.5, 0.5, 0.1886], ["Al", "2g", 0, 0, 0.3399]], "relaxed_in": "r²SCAN", "starting_structure": "a calculated one from the Alexandria database"}, "values": {"mean_charges_e": {"Ti": 1.31, "Pd": -1.68, "Al": 1.86}, "charges_of_unlike_sites_e": {"Pd1": -1.77, "Pd2": -1.63}, "mean_basin_volumes_Å3": {"Ti": 11.2, "Pd": 21.4, "Al": 6.3}}, "ground_state": {"method": "r²SCAN", "program": "our DFT code", "energy_above_hull_meV_per_atom": 31, "magnetic_order": "antiferromagnetic", "kind_of_order_is_decided_in_this_method": false}, "notes_on_the_results": {"notes": ["The remaining notes are on the crystal's structure and ground state.", "The magnetic order is undecided, since the lowest states are too close to rank with confidence."]}, "run_times": {"this_property": ["Our DFT code, r²SCAN single point with Bader charges (24 atoms, 288 k-points, spin-polarised): 47 s on 16 vCPUs (AMD EPYC)."]}}